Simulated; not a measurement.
{"material": "amorphous In₅₂Ga₂₃Sn₁₉Zn₆ oxide", "family": "amorphous oxide semiconductors", "design": {"base": "In", "second": "Sn", "second_percent": 19, "third": "Zn", "third_percent": 6, "fourth": "Ga", "fourth_percent": 23}, "nominal_atomic_percent": {"Ga": 8.97, "In": 20.27, "O": 61.01, "Sn": 7.41, "Zn": 2.34}, "method": "One cell of this glass, which learned potentials quenched from the melt and DFT then relaxed. One cell's values scatter about the glass's. Springs kept the hot anions from pairing. So fast a quench leaves more disorder than a real glass has, and the composition may really crystallise or unmix. VASP then calculated the cells in r²SCAN+rVV10 at one k-point, without spin. A cell counts as relaxed if no force is over 0.15 eV/Å. A learned potential proposes how the ions follow a strain or a field, and directions in which it slides are pinned. That can leave one cell's modulus a fifth too high. The moduli are Voigt's averages, an upper bound. Neighbours are counted within 1.32 times the cation's usual distance to its three nearest anions, and their means are over the cations. The mean bond length averages each kind of bond's median. The formation energy is from the elements' crystals and molecules, whose runs had their own cutoff and k-meshes, with no correction. The electrons' responses are plain r²SCAN's. The spectrum is of independent electrons on a finer mesh, with the empty bands raised by HSE06's shift. Tauc's line is fitted where α is 30,000 to 200,000 per cm, and no gap is given where it ends well below the cells' lowest transitions. The index is at 633 nm, from ε∞ in a finite field, with that spectrum's dispersion.", "check_against_measurements": {"summary": "Against measurements on dense films and bulk glasses of oxides and oxynitrides, this method's mean error, and its root-mean-square error in a change, were: density 1% low and 5% (45 cases); Young's modulus 18% low and 21% (29 cases); index 1% high and 3% (34 cases); dielectric constant κ 3% low and 37% (76 cases); Tauc gap 13% low and 23% (31 cases, and 1 with no value). Over amorphous materials of all sorts, they were 1% high and 2% for 50 bond lengths, and 1% high and 13% for 53 coordination numbers. No formation energy or thermal conductivity was compared.", "properties": {"density": {"bar": "met", "least_change_taken_as_resolved": "12%"}, "Young's modulus": {"bar": "missed, with an error in a change of 21% (23% among films), against a bar of 11% and 64% for predicting no change", "least_change_taken_as_resolved": "26%"}, "refractive index": {"bar": "missed, with an error in a change of 4.1% among films, against a bar of 3.5% and 19% for predicting no change", "least_change_taken_as_resolved": "7%"}, "dielectric constant κ": {"bar": "missed, with an error in a change of 37% (45% among films), against a bar of 15% and 90% for predicting no change", "least_change_taken_as_resolved": "57%"}, "mean bond length": {"bar": "missed, with an error in a change of 2.7% among films, against a bar of 2% and 22% for predicting no change", "least_change_taken_as_resolved": "4%"}, "mean coordination number": {"bar": "missed, with an error in a change of 13% (15% among films), against a bar of 10% and 69% for predicting no change", "least_change_taken_as_resolved": "17%"}}}, "atoms_in_the_cell": {"Ga": 10, "In": 20, "O": 61, "Sn": 7, "Zn": 2}, "density_g_per_cm3": 6.486, "youngs_modulus_gpa": 109.51, "mean_coordination": 5.538, "mean_bond_length_angstrom": 2.083, "formation_energy_ev_per_atom": -1.831, "bulk_modulus_gpa": 89.201, "shear_modulus_gpa": 42.269, "failures": [], "structure_from_the_learned_potential": {"cubic_cell_side_angstrom": 10.831, "positions_angstrom": {"Ga": [[7.794, 3.583, 9.458], [10.067, 2.069, 0.423], [6.629, 6.226, 1.511], [9.157, 1.113, 8.272], [6.972, 8.752, 10.183], [3.805, 10.722, 4.436], [10.295, 9.696, 10.505], [3.834, 5.036, 2.153], [0.474, 0.306, 5.652], [4.972, 3.784, 8.299]], "In": [[3.174, 2.789, 4.105], [4.641, 2.636, 0.419], [4.381, 8.472, 2.062], [3.074, 1.703, 7.446], [9.896, 5.581, 8.0], [0.237, 5.315, 3.891], [9.117, 8.281, 2.216], [6.61, 9.232, 4.352], [8.057, 3.584, 6.168], [0.434, 3.126, 6.544], [7.478, 0.418, 0.906], [4.334, 6.648, 10.116], [8.669, 9.213, 7.286], [5.784, 5.823, 4.462], [1.08, 8.431, 4.445], [8.879, 0.764, 3.996], [0.901, 8.684, 7.985], [6.592, 6.623, 7.495], [1.302, 10.772, 2.173], [2.745, 5.504, 6.236]], "O": [[1.651, 6.522, 4.801], [3.367, 8.669, 0.164], [3.324, 3.311, 1.947], [10.664, 5.45, 9.871], [0.597, 8.295, 9.999], [6.063, 3.046, 9.648], [10.822, 0.007, 3.864], [0.467, 3.419, 0.412], [1.138, 4.826, 7.675], [3.234, 6.731, 1.983], [7.372, 0.168, 5.227], [3.674, 3.708, 6.906], [1.237, 2.353, 8.592], [5.17, 5.177, 0.811], [6.381, 2.066, 1.616], [2.375, 6.024, 10.381], [4.417, 1.397, 5.371], [7.62, 0.151, 7.844], [9.683, 4.319, 2.682], [7.592, 8.13, 5.839], [9.04, 2.99, 8.111], [8.044, 2.66, 4.292], [5.279, 9.792, 6.056], [4.082, 4.77, 4.04], [0.118, 9.443, 6.144], [4.752, 6.834, 6.038], [0.391, 0.527, 0.329], [6.855, 4.923, 2.854], [6.311, 2.827, 6.973], [3.424, 0.839, 0.011], [2.193, 8.921, 2.638], [5.971, 10.268, 10.599], [9.923, 1.397, 6.315], [9.076, 1.61, 1.969], [7.543, 8.061, 8.647], [5.086, 5.625, 8.496], [8.506, 9.437, 0.211], [2.753, 9.49, 5.372], [1.497, 3.868, 4.814], [2.713, 0.899, 3.301], [8.743, 1.416, 10.147], [7.902, 5.22, 8.525], [2.417, 7.396, 7.381], [0.022, 9.069, 1.445], [8.443, 3.857, 0.392], [5.936, 7.62, 0.394], [2.378, 10.327, 8.507], [3.48, 3.485, 9.623], [6.072, 7.421, 3.082], [9.864, 4.724, 5.911], [9.982, 7.402, 3.956], [10.114, 10.274, 8.659], [4.732, 8.5, 8.659], [9.957, 7.454, 7.23], [8.456, 6.61, 1.151], [7.983, 9.936, 2.812], [7.318, 5.531, 5.79], [1.769, 1.513, 5.908], [0.505, 6.25, 1.82], [4.738, 0.776, 8.206], [5.009, 10.01, 3.233]], "Sn": [[1.59, 4.256, 9.632], [7.859, 3.298, 2.402], [3.926, 8.531, 6.777], [1.644, 7.595, 0.849], [6.08, 0.828, 6.64], [9.951, 5.169, 0.86], [4.141, 10.183, 9.675]], "Zn": [[1.743, 0.953, 9.823], [8.972, 6.781, 5.477]]}}, "structure_relaxed_by_dft": {"cubic_cell_side_angstrom": 10.808, "positions_angstrom": {"Ga": [[7.791, 3.535, 9.461], [10.042, 2.063, 0.446], [6.624, 6.213, 1.485], [9.155, 1.117, 8.264], [6.95, 8.759, 10.117], [3.806, 10.697, 4.445], [10.271, 9.663, 10.479], [3.823, 5.022, 2.141], [0.507, 0.306, 5.617], [4.993, 3.763, 8.254]], "In": [[3.183, 2.791, 4.116], [4.613, 2.623, 0.414], [4.379, 8.471, 2.038], [3.071, 1.708, 7.456], [9.858, 5.577, 8.003], [0.246, 5.308, 3.89], [9.09, 8.274, 2.21], [6.601, 9.197, 4.336], [8.045, 3.561, 6.142], [0.433, 3.132, 6.526], [7.443, 0.424, 0.92], [4.327, 6.624, 10.078], [8.651, 9.228, 7.181], [5.77, 5.831, 4.448], [1.053, 8.431, 4.402], [8.882, 0.749, 4.005], [0.877, 8.659, 7.947], [6.59, 6.611, 7.483], [1.356, 10.764, 2.135], [2.75, 5.51, 6.228]], "O": [[1.648, 6.534, 4.802], [3.344, 8.656, 0.153], [3.3, 3.293, 1.94], [10.635, 5.439, 9.867], [0.604, 8.268, 9.962], [6.043, 3.025, 9.644], [0.027, 10.8, 3.823], [0.471, 3.411, 0.425], [1.135, 4.831, 7.659], [3.233, 6.724, 1.978], [7.457, 0.072, 5.306], [3.67, 3.695, 6.865], [1.197, 2.352, 8.567], [5.162, 5.152, 0.791], [6.348, 2.073, 1.622], [2.377, 5.991, 10.365], [4.456, 1.396, 5.365], [7.601, 0.153, 7.881], [9.655, 4.299, 2.706], [7.559, 8.06, 5.805], [9.055, 3.0, 8.074], [7.953, 2.607, 4.294], [5.265, 9.765, 6.033], [4.079, 4.756, 4.032], [0.071, 9.429, 6.116], [4.717, 6.836, 6.008], [0.368, 0.515, 0.327], [6.835, 4.922, 2.854], [6.316, 2.798, 6.986], [3.364, 0.824, 0.044], [2.22, 8.921, 2.641], [5.933, 10.256, 10.6], [9.905, 1.406, 6.253], [9.049, 1.604, 1.986], [7.549, 8.079, 8.583], [5.059, 5.612, 8.444], [8.478, 9.434, 0.205], [2.715, 9.485, 5.386], [1.493, 3.862, 4.797], [2.717, 0.914, 3.316], [8.693, 1.468, 10.125], [7.87, 5.206, 8.55], [2.414, 7.375, 7.4], [0.04, 9.022, 1.443], [8.41, 3.865, 0.422], [5.931, 7.605, 0.362], [2.368, 10.312, 8.472], [3.461, 3.447, 9.573], [6.063, 7.415, 3.054], [9.838, 4.739, 5.877], [9.952, 7.39, 3.941], [10.11, 10.275, 8.636], [4.734, 8.488, 8.644], [9.932, 7.44, 7.214], [8.453, 6.601, 1.141], [7.959, 9.929, 2.806], [7.267, 5.476, 5.798], [1.791, 1.52, 5.9], [0.523, 6.217, 1.831], [4.731, 0.76, 8.208], [5.012, 9.996, 3.227]], "Sn": [[1.581, 4.243, 9.608], [7.826, 3.289, 2.416], [3.903, 8.522, 6.775], [1.64, 7.57, 0.837], [6.082, 0.803, 6.645], [9.93, 5.153, 0.879], [4.11, 10.164, 9.668]], "Zn": [[1.699, 0.946, 9.787], [8.96, 6.718, 5.464]]}}, "run_times": ["melt and quench on the learned potential PET-MAD-S 1.6 (with VASP's single points, to correct its pressure), 6 runs (100 to 103 atoms): 2,442 to 4,137 s each on 16 vCPUs (AMD EPYC, Intel Xeon).", "r²SCAN+rVV10 relaxation in VASP, 6 runs (100 to 103 atoms): 4,666 to 11,466 s each on 16 vCPUs (AMD EPYC, Intel Xeon).", "r²SCAN response to a field in VASP, 4 runs (100 to 103 atoms): 3,027 to 4,023 s each on 16 vCPUs (AMD EPYC).", "r²SCAN+rVV10 force constants in VASP, 4 runs (100 to 103 atoms): 1,739 to 2,703 s each on 16 vCPUs (AMD EPYC).", "r²SCAN+rVV10 elastic constants in VASP, 5 runs (100 to 103 atoms): 2,592 to 3,450 s each on 16 vCPUs (AMD EPYC, Intel Xeon).", "HSE06 levels in VASP, 4 runs (100 to 103 atoms): 228 to 474 s each on 16 vCPUs (AMD EPYC).", "r²SCAN optical spectrum in VASP, 4 runs (100 to 103 atoms): 1,355 to 2,697 s each on 16 vCPUs (AMD EPYC, Intel Xeon).", "r²SCAN+rVV10 elastic constants in VASP, with no result: 2,615 s on 16 vCPUs (Intel Xeon)."]}